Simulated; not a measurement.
{"formula": "ZnV2O6", "space_group": "C2/m", "property": "point defect", "of": {"defect": "F on O's site", "site": ["O", "4i", 0.3458, 0, 0.8888]}, "method": {"name": "r²SCAN supercell at one k-point, searched from several starting structures in PBEsol, corrected for its size, and set against HSE06's band edges, with the energies of the states that are stable or nearly so from a larger supercell of 144 atoms", "program": "VASP 6.6.1, with our DFT code for the band edges and the permittivity, and pydefect 0.10.1 for the correction", "known_error": "Twenty donors' levels were 0.15 eV from measured ones on average, but the seven deeper than 0.1 eV were 0.4 off and the worst 1.4; formation energies were 0.5 eV off for Schottky and Frenkel pairs, nearly all in halides, and a like calculation of neutral oxygen vacancies was 0.8 eV off; those tests had no larger supercell."}, "notes": ["Only the nearest neighbours are listed, so longer bonds may be left out. An element's sites are numbered in the order in which the structure lists them. In such a compound of V, HSE06's gap may be too wide as well as too narrow, and the levels' depths err with it. The edges' error also passes into the formation energies of charged states, and of those with a shallow or localised carrier.", "The remaining notes are on the crystal's structure and ground state.", "A measured crystal that otherwise matches it is reported with a distortion to a lower symmetry, which the calculated one lacks.", "In our tests on thirteen oxides of pentavalent V, the gap in r²SCAN was from 13% narrower than the measured one to 30% wider, and more often wider."], "caution": "Some of these results are doubtful; see the notes after them.", "structure": {"cell": {"a": 9.265, "b": 3.478, "c": 6.632, "beta": 110.34}, "sites": [["Zn", "2a", 0, 0, 0], ["V", "4i", 0.1958, 0, 0.6607], ["O", "4i", 0.0379, 0, 0.7276], ["O", "4i", 0.3059, 0, 0.4325], ["O", "4i", 0.3458, 0, 0.8888]], "relaxed_in": "r²SCAN", "starting_structure": "a calculated one from the Materials Project"}, "values": {"host_band_gap_eV": 3.81, "stable_charges": [1, 0], "transition_levels": [{"charges": "+1/0", "above_valence_band_eV": 2.37, "below_conduction_band_eV": 1.45}], "formation_energy_with_fermi_level_at_valence_band_top_eV": {"+1": -2.07, "0": 0.3}, "formation_energy_with_fermi_level_in_mid_gap_eV": -0.16, "growth_for_these_energies": {"favours_the_defect": "most", "chemical_potentials_from_elements_at_0_K_eV": {"F": -2.74, "O": -1.38}, "in_equilibrium_with": ["solid Zn₂V₂O₇ from the Materials Project", "solid V₆O₁₃ from the Materials Project", "solid VOF₂ from our own calculations"]}, "unpaired_electrons": {"+1": 0, "0": 1}, "capture_of_a_carrier": {"charge_before": 0, "captures": "hole", "zero_phonon_line_eV": 2.37, "relaxation_energy_eV": 0.46, "mean_phonon_energy_meV": 93, "huang_rhys_factor": 4.9, "classical_barrier_to_nonradiative_capture_eV": 2.01, "emission_peak_if_radiative_eV": 1.91, "emission_width_at_300_K_eV": 0.5}}, "ground_state": {"method": "r²SCAN", "program": "our DFT code", "energy_above_hull_meV_per_atom": 4, "magnetic_order": "none"}, "repeats": [{"of": "the study of a defect", "report": ["With r²SCAN, our DFT code recomputed the charge states that are stable or nearly so, on VASP's structures, with its own PAW files and elemental energies. The conditions of growth, the permittivity and HSE06's shift of the band edges weren't recomputed. Our DFT code's orbitals weren't examined, so VASP's runs decide which states count, and which of them move with a band edge. The larger supercell wasn't repeated, so our DFT code's energies are the first one's, with the changes that VASP found in the larger. VASP's values are in brackets. Counting from the valence-band top, it has (+1/0) at 2.45 eV (2.37 eV). The defect's formation energy in mid-gap is −0.20 eV (−0.16 eV), and its emission peaks at 1.93 eV (1.91 eV). The band is 0.53 eV wide (0.50 eV) at 300 K, but that keeps the phonons' energy from VASP's forces. The light is that of the transition that was picked from VASP's levels, and its relaxation is 0.51 eV (0.46 eV). Only the reported site was repeated, and not the comparison of the sites.", "VASP finds no acceptor level, and the states that our DFT code repeated give none.", "The repeat doesn't remove any doubt that the notes give."], "run_times": {"this_calculation": ["Our DFT code, r²SCAN single point, 5 runs (72 atoms, 1 k-point): from 24 s to 61 s (spin-polarised) on 4 vCPUs (AMD EPYC), summing to 2.9 min.", "pydefect, finite-size charge corrections, 3 runs: 2 to 3 s each on 4 vCPUs, summing to 8 s.", "Our DFT code, r²SCAN single point with band energies, 2 runs (9 atoms, 240 k-points): 12 s (bands at 18 k-points) and 12 s (bands at 26 k-points) on 4 vCPUs (AMD EPYC).", "Together these used 14 vCPU-minutes."]}}], "notes_on_the_results": {"notes": ["Charges from +1 to −1 were calculated, in a supercell of 72 atoms whose images lie 9.6 Å apart. There, at one mean-value k-point, away from Γ, VASP relaxed 23 defect structures with PBEsol, and then, with r²SCAN, the best at each charge that the defect held. A relaxation stops, often at its first step in the second functional, once it is predicted to gain under 4 meV more in the first or 8 meV in the second, and that gain is counted. One that runs out of steps may have up to 50 meV left. The size correction (after Kumagai and Oba) uses a static permittivity of 10 to 27 by axis. Each of three sites of O had its own search through the charges. The numbers here are for the site O3, on which the defect costs least in r²SCAN, to within 0.05 eV, at a charge of 0.", "Aligned by the mean electrostatic potential, HSE06's valence-band top lies 0.71 eV below r²SCAN's, and its conduction-band bottom 0.53 eV above r²SCAN's, whose gap is 2.58 eV with the supercell's settings. Unless it is said below, a deep level stays put while those edges move, so its depth changes by that edge's shift.", "With r²SCAN, VASP also relaxed the states that are stable or nearly so in a larger supercell, of 144 atoms whose images lie 12.6 Å apart, and corrected them likewise. That changed their energies by +0.02 eV at +1, +0.01 eV at 0 and +0.02 eV at 0 with the electron trapped. The results include those changes, while the structures, the relaxation that follows a capture and any other state's energy are the first cell's. Counting from the valence-band top, the first cell alone gave (+1/0) at 2.38 eV.", "At a charge of +1, it has 1 V at 1.92 Å and 1 Zn at 2.33 Å, where O had 1 V at 1.66 Å and 1 Zn at 2.21 Å. At a charge of 0, with one unpaired electron and 73% of the atoms' spin on two V, it has 1 V at 2.05 Å and 2 Zn at 2.17 to 2.21 Å, where O had 1 V at 1.66 Å and 2 Zn at 2.21 Å.", "These energies put the crystal 4 meV per atom above its competing phases of other formulas, which is within the functional's error, so it is taken as level with them, which narrows the chemical potentials' range or fixes them.", "At a charge of 0 the defect can capture a hole from the valence-band top, which frees 2.37 eV. The atoms then move, by 1.9 amu^½ Å in mass-weighted distance, and give 0.46 eV to phonons, so the emission peaks at 1.91 eV. Of that relaxation, 0.22 eV is the correction for the cell's size, mostly for the ions' polarisation beyond it. The motion and its forces are only those within the cell. By the forces that set off that motion, the phonons' mean energy is 93 meV, and so the Huang–Rhys factor is 4.9. That makes the band 0.49 eV wide at half its height in the cold, and 0.50 eV at 300 K. The two states' parabolas cross 2.0 eV up, which is the classical barrier to capture without light. Any error in HSE06's gap passes into these energies. Stiff modes rule the phonons' mean energy, so the Huang–Rhys factor is a lower bound. In our tests in GaN, this method's emission peaks were 0.15 to 0.9 eV too low.", "At a charge of −1 the extra electrons spread widely from each of the search's usual starting structures that settled in PBEsol, whose conduction band lies too low. So three distorted starting structures were relaxed again at a k-point where that band lies 0.10 eV higher. None gave a settled structure with those electrons localised in the gap. A DX centre isn't ruled out.", "The levels on the other sites are only for information, and are from r²SCAN's energies in the first supercell, counted from HSE06's valence-band top. On O1 it costs 0.01 eV less in mid-gap, and has (+1/0) at 2.42 eV. On O2 it costs 0.26 eV more in mid-gap, and has (+1/0) at 2.92 eV.", "F₂ and O₂ are taken as no richer than at 1000 K and 1 bar, and all else is at 0 K. With the Fermi level less than 2.07 eV above the valence-band top its energy is below zero, so it would form until it had pushed the Fermi level back."]}, "run_times": {"this_property": ["Our DFT code, r²SCAN single point (9 atoms, 108 k-points): 6 s on 4 vCPUs (AMD EPYC).", "Our DFT code, HSE06 single point with band energies (9 atoms, 108 k-points, bands at 6 k-points): 59 s on 16 vCPUs (AMD EPYC).", "Our DFT code, r²SCAN single point with band energies (9 atoms, 240 k-points, bands at 4 k-points): 9 s on 4 vCPUs (AMD EPYC).", "Our DFT code, r²SCAN DFPT Γ-point phonons, permittivity and Born charges with their ground state (9 atoms, 144 k-points, further k-points of its own for the field's response): 16 s on 16 vCPUs (AMD EPYC).", "pydefect, finite-size charge corrections, 29 runs: 1 to 3 s each on 4 vCPUs, summing to 63 s.", "Its runs, timed or not, include those on the perfect crystal, and any on an element, but not those behind its hull of competing phases."]}}